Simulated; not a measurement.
{"material": "amorphous SiO₂/largely crystalline HfO₂ with an oxide layer of 75% Lu and 25% W", "family": "dipole layers between amorphous silica and largely crystalline hafnia", "design": {"dopant": "W", "codopant": "Lu", "share": 75}, "added_cations_1e14_per_cm2": {"Lu": 5.44, "W": 1.81}, "method": "Learned potentials made this structure. NEP89 quenched the two films, and PET-MAD relaxed them, and then, with every mass set to 25 u, melted the middle of the stack at 5000 K, held it at 3200 K for 4.5 ps, cooled it to 1400 K in 9 ps and then to 100 K, and relaxed it. r²SCAN at 500 eV (PAW, Γ point, dipole correction) then relaxed it for up to 12 steps, towards 0.12 eV/Å. Atoms tagged 0 stayed where the potentials put them, and those tagged 2 moved as one body. The undoped stacks' and crystalline oxides' values were calculated beforehand in the DFT code, with the same PAW files. A threshold shift is the vacuum step of a blank, which is the same stack with a layer of HfO₂, less this stack's.", "check_against_measurements": "This method missed its check: for six elements, differences between mean shifts were 0.32 V off, where 0.25 was allowed and predicting no change gives 0.44. That supports a large change's direction, and not its size. The other quantities are unchecked. No measured shift was compared for Lu. No measured shift was compared for W.", "limits": "There is no silicon channel, gate metal or fixed charge, and the layer was put at the interface by hand. The potentials have no explicit long-range electrostatics. PET-MAD's energies favour large dipoles more than r²SCAN's do, so it probably exaggerates differences between layers. The slab's free faces can set its gap. The melt's height is fixed by an assumed volume for each oxide, which the added thickness mostly repeats.", "note": "This is one small glass. Its step scatters from glass to glass by 0.6 to 1.2 V, depending on the layer, so only the mean of many is a prediction. A state's shares are as the DFT code divides it among the atoms, and another division would give other shares.", "zero_of_the_shifts": "The blank only adds HfO₂ to HfO₂, which should shift nothing, yet its vacuum step lies 0.26 ± 0.05 V from that of the stack with no layer, for an unknown cause. So the zero of these shifts is unsure by about that much, and those from the blank were mostly more negative than the measured ones. This layer's mean shift is negative from the blank and positive from the stack with no layer, so the calculation doesn't show which way it moves a threshold.", "threshold_shift_of_all_cells_V": {"mean": -0.104, "standard_error": 0.07, "cells": 127, "mean_from_the_stack_with_no_layer": 0.164}, "r2SCAN": {"vacuum_step_hafnia_less_silica_eV": -1.672, "slab_gap_eV": 3.893, "highest_filled_state_shares": {"O": 0.92, "Si": 0.0, "Hf": 0.05, "Lu": 0.02, "W": 0.0}, "lowest_empty_state_shares": {"O": 0.41, "Si": 0.01, "Hf": 0.01, "Lu": 0.04, "W": 0.53}, "threshold_shift_V": 0.087, "largest_force_left_eV_per_angstrom": 0.1, "dopants": {"Lu": {"effective_coordination_number": 5.52, "oxygen_bond_angstrom": 2.226, "share_of_its_oxygens_on_Si": 0.32, "share_of_its_oxygens_on_Hf": 0.58}, "W": {"effective_coordination_number": 3.99, "oxygen_bond_angstrom": 1.803, "share_of_its_oxygens_on_Si": 0.12, "share_of_its_oxygens_on_Hf": 0.25}}, "Si_O_Si_bridges": 44, "oxygens_on_one_Si": 9, "O_O_bonds": 0}, "structure_from_the_learned_potentials": {"cell_angstrom": [10.5, 10.5, 29.0], "elements": "O O Si O O O O Si O O O Si O O O Si O Si Si O O O O O O O Si O Si Si O O O Si O O Si O Si O Si O O O O Si O O Si O Si O O O O Si O O Si O O Si Si O O Si Si O Si Si O O O Hf O Hf O Hf Hf Hf Hf Hf O O O O O Hf O O O O O O O Hf O Hf O Hf O Hf O O Hf O Hf O Hf O O O Hf O O O O Hf O O O O O Hf O Hf Hf O O O Hf O Hf O O O O Hf O Hf O O O O O Lu Lu O O O O W O Lu O Lu O O O O Lu O O Lu O W O", "tags": "01110110011110011111010011011001010100000110011000001100011110110000110111122212122222121112121122212221112212111122212212121121121111112222212111111111111111111111111", "positions_angstrom": [[8.967, 6.445, 8.2], [3.762, 6.889, 20.024], [9.796, 5.253, 11.841], [5.004, 6.689, 9.858], [9.405, 0.626, 8.086], [8.567, 6.163, 12.437], [9.337, 4.882, 10.347], [9.169, 3.607, 6.332], [5.308, 5.463, 5.373], [4.861, 3.255, 13.575], [7.85, 8.408, 14.796], [7.654, 7.346, 11.812], [3.484, 6.301, 11.988], [7.286, 8.563, 7.964], [1.901, 3.538, 7.613], [2.108, 6.038, 12.865], [8.454, 0.476, 10.592], [2.046, 4.307, 9.058], [9.63, 10.471, 9.574], [2.761, 9.458, 9.679], [4.008, 9.13, 7.453], [3.652, 4.685, 9.116], [6.119, 5.39, 7.805], [0.86, 5.498, 8.874], [3.094, 0.826, 11.261], [7.517, 0.271, 13.211], [3.455, 10.267, 8.449], [7.152, 2.426, 11.814], [1.932, 10.115, 10.932], [6.698, 5.622, 6.254], [3.082, 10.198, 5.291], [0.567, 0.27, 10.284], [2.336, 0.606, 7.625], [8.446, 9.517, 13.689], [7.866, 4.524, 5.906], [1.968, 7.017, 14.138], [9.377, 0.523, 6.46], [7.292, 7.122, 5.898], [1.704, 3.716, 6.011], [3.676, 7.601, 5.158], [1.979, 0.696, 6.03], [1.691, 9.272, 12.24], [6.049, 7.268, 12.308], [3.804, 6.419, 7.337], [4.608, 0.813, 8.971], [5.938, 3.4, 12.339], [5.851, 0.243, 11.186], [8.884, 2.026, 6.007], [8.414, 7.812, 8.875], [9.402, 3.874, 7.917], [4.685, 5.792, 8.528], [0.396, 0.261, 5.882], [1.838, 3.527, 10.454], [2.244, 4.557, 13.556], [2.661, 4.949, 5.448], [9.754, 5.168, 8.822], [0.123, 4.007, 5.649], [9.712, 3.92, 12.753], [7.307, 0.818, 11.693], [5.778, 4.85, 11.597], [7.654, 7.321, 10.219], [7.172, 8.71, 6.33], [8.746, 3.89, 14.076], [4.743, 2.624, 11.181], [8.358, 9.813, 5.961], [4.127, 9.036, 5.837], [3.829, 6.07, 5.755], [2.122, 2.226, 5.454], [5.006, 6.258, 11.425], [4.617, 1.113, 10.598], [5.762, 9.239, 5.664], [9.564, 8.857, 9.306], [6.861, 6.062, 15.736], [5.653, 4.262, 15.314], [2.129, 7.17, 18.047], [3.75, 9.439, 22.308], [0.249, 5.558, 23.788], [1.998, 1.603, 23.411], [3.764, 8.238, 18.527], [7.246, 4.195, 22.318], [5.489, 5.678, 19.727], [1.999, 6.855, 23.416], [8.989, 5.605, 21.836], [7.251, 8.003, 23.842], [8.986, 0.355, 21.824], [0.248, 8.001, 23.838], [3.924, 1.714, 19.815], [0.248, 4.192, 22.313], [7.194, 9.68, 20.215], [9.102, 2.39, 14.706], [3.621, 4.412, 20.111], [5.501, 8.325, 22.027], [9.334, 5.036, 15.066], [1.997, 5.604, 21.832], [0.264, 4.492, 20.102], [8.801, 6.802, 15.817], [7.246, 2.75, 23.84], [7.248, 9.441, 22.308], [8.995, 3.079, 22.024], [9.021, 5.858, 19.696], [8.998, 8.325, 22.024], [0.247, 9.44, 22.309], [7.243, 0.308, 23.782], [7.319, 4.442, 20.164], [7.166, 8.35, 18.614], [0.162, 7.058, 19.668], [8.994, 1.604, 23.41], [5.497, 3.078, 22.026], [2.159, 0.485, 19.67], [5.5, 5.607, 21.834], [3.964, 8.427, 16.409], [5.534, 7.082, 18.162], [7.435, 3.285, 18.31], [6.994, 1.635, 19.451], [3.75, 0.305, 23.781], [2.0, 3.076, 22.021], [0.249, 2.748, 23.833], [8.862, 0.47, 19.633], [5.496, 0.356, 21.822], [3.749, 8.0, 23.838], [4.401, 5.917, 15.002], [1.999, 8.325, 22.024], [7.277, 6.968, 20.035], [5.5, 6.854, 23.42], [9.24, 2.041, 18.503], [3.61, 3.181, 18.283], [5.496, 1.601, 23.411], [8.948, 4.64, 18.076], [2.108, 4.648, 17.954], [0.24, 0.308, 23.78], [5.434, 0.466, 19.736], [9.899, 10.077, 14.025], [1.961, 5.854, 19.661], [8.638, 7.147, 17.801], [8.786, 9.635, 18.201], [2.308, 9.764, 18.08], [7.245, 5.558, 23.798], [8.997, 6.856, 23.42], [3.745, 2.748, 23.84], [3.748, 4.192, 22.315], [1.995, 0.353, 21.828], [3.91, 3.725, 16.292], [3.748, 5.558, 23.79], [0.928, 3.182, 15.904], [7.153, 4.019, 13.736], [0.321, 8.53, 18.0], [2.513, 5.222, 15.681], [4.271, 1.302, 17.24], [5.487, 4.117, 18.438], [1.777, 2.098, 18.626], [6.877, 3.161, 16.447], [4.181, 10.301, 16.208], [0.035, 7.876, 15.95], [1.269, 9.069, 14.327], [5.631, 10.058, 15.271], [2.741, 2.905, 12.245], [8.412, 8.661, 12.299], [3.765, 9.619, 20.186], [1.365, 1.701, 13.542], [2.928, 10.458, 14.974], [5.596, 7.607, 15.111], [0.731, 6.011, 11.96], [0.268, 10.145, 20.005], [0.258, 3.442, 18.089], [0.555, 0.448, 16.114], [0.326, 1.761, 14.981], [5.503, 9.645, 18.166]]}, "structure_after_r2SCAN": {"cell_angstrom": [10.5, 10.5, 29.0], "elements": "O O Si O O O O Si O O O Si O O O Si O Si Si O O O O O O O Si O Si Si O O O Si O O Si O Si O Si O O O O Si O O Si O Si O O O O Si O O Si O O Si Si O O Si Si O Si Si O O O Hf O Hf O Hf Hf Hf Hf Hf O O O O O Hf O O O O O O O Hf O Hf O Hf O Hf O O Hf O Hf O Hf O O O Hf O O O O Hf O O O O O Hf O Hf Hf O O O Hf O Hf O O O O Hf O Hf O O O O O Lu Lu O O O O W O Lu O Lu O O O O Lu O O Lu O W O", "tags": "01110110011110011111010011011001010100000110011000001100011110110000110111122212122222121112121122212221112212111122212212121121121111112222212111111111111111111111111", "positions_angstrom": [[8.967, 6.445, 8.2], [3.635, 6.911, 19.627], [9.768, 5.339, 11.809], [4.979, 6.796, 9.781], [9.405, 0.626, 8.086], [8.589, 6.31, 12.465], [9.275, 4.953, 10.337], [9.169, 3.607, 6.332], [5.308, 5.463, 5.373], [4.811, 3.314, 13.396], [7.79, 8.568, 14.583], [7.644, 7.43, 11.757], [3.456, 6.429, 11.888], [7.286, 8.563, 7.964], [1.901, 3.538, 7.613], [2.072, 6.135, 12.738], [8.444, 0.541, 10.509], [2.042, 4.315, 9.049], [9.633, 10.477, 9.558], [2.759, 9.455, 9.667], [4.008, 9.13, 7.453], [3.646, 4.709, 9.139], [6.119, 5.39, 7.805], [0.86, 5.498, 8.874], [3.088, 0.851, 11.233], [7.529, 0.454, 13.094], [3.455, 10.267, 8.449], [7.131, 2.538, 11.584], [1.935, 10.143, 10.895], [6.698, 5.622, 6.254], [3.082, 10.198, 5.291], [0.564, 0.282, 10.266], [2.336, 0.606, 7.625], [8.415, 9.671, 13.513], [7.866, 4.524, 5.906], [1.948, 7.114, 14.01], [9.377, 0.523, 6.46], [7.292, 7.122, 5.898], [1.704, 3.716, 6.011], [3.676, 7.601, 5.158], [1.979, 0.696, 6.03], [1.723, 9.269, 12.185], [6.019, 7.348, 12.25], [3.804, 6.419, 7.337], [4.608, 0.813, 8.971], [5.913, 3.471, 12.166], [5.83, 0.3, 11.171], [8.884, 2.026, 6.007], [8.414, 7.812, 8.875], [9.402, 3.874, 7.917], [4.685, 5.792, 8.528], [0.396, 0.261, 5.882], [1.811, 3.534, 10.432], [2.189, 4.66, 13.423], [2.661, 4.949, 5.448], [9.754, 5.168, 8.822], [0.123, 4.007, 5.649], [9.687, 3.985, 12.677], [7.292, 0.933, 11.565], [5.737, 4.944, 11.471], [7.616, 7.287, 10.183], [7.172, 8.71, 6.33], [8.666, 3.873, 13.953], [4.713, 2.69, 11.059], [8.358, 9.813, 5.961], [4.127, 9.036, 5.837], [3.829, 6.07, 5.755], [2.122, 2.226, 5.454], [4.968, 6.344, 11.329], [4.597, 1.154, 10.566], [5.762, 9.239, 5.664], [9.554, 8.854, 9.334], [6.783, 6.214, 15.334], [5.564, 4.356, 15.074], [2.093, 7.118, 17.517], [3.664, 9.458, 21.909], [0.162, 5.577, 23.389], [1.911, 1.622, 23.012], [3.683, 8.217, 18.105], [7.159, 4.214, 21.919], [5.404, 5.691, 19.358], [1.912, 6.874, 23.017], [8.902, 5.624, 21.437], [7.164, 8.022, 23.444], [8.899, 0.374, 21.426], [0.161, 8.02, 23.44], [3.791, 1.733, 19.576], [0.161, 4.211, 21.914], [7.067, 9.686, 19.803], [8.982, 2.35, 14.512], [3.55, 4.434, 19.748], [5.414, 8.344, 21.628], [9.23, 5.008, 14.966], [1.91, 5.623, 21.434], [0.184, 4.514, 19.745], [8.714, 6.85, 15.474], [7.159, 2.769, 23.442], [7.161, 9.46, 21.909], [8.908, 3.098, 21.625], [8.951, 5.886, 19.319], [8.91, 8.344, 21.625], [0.16, 9.459, 21.91], [7.156, 0.327, 23.383], [7.244, 4.471, 19.792], [7.08, 8.338, 18.228], [0.123, 7.078, 19.249], [8.907, 1.624, 23.011], [5.41, 3.098, 21.628], [2.079, 0.476, 19.293], [5.413, 5.626, 21.435], [3.991, 8.51, 15.981], [5.446, 7.066, 17.823], [7.374, 3.292, 17.986], [6.915, 1.637, 19.106], [3.663, 0.324, 23.382], [1.913, 3.095, 21.622], [0.162, 2.767, 23.434], [8.75, 0.458, 19.244], [5.408, 0.375, 21.424], [3.662, 8.019, 23.439], [4.344, 6.008, 14.754], [1.912, 8.344, 21.625], [7.209, 6.993, 19.67], [5.413, 6.873, 23.022], [9.157, 2.027, 18.141], [3.534, 3.184, 17.994], [5.409, 1.62, 23.012], [8.876, 4.639, 17.756], [2.01, 4.627, 17.655], [0.153, 0.327, 23.382], [5.31, 0.513, 19.293], [9.893, 10.211, 13.79], [1.865, 5.875, 19.279], [8.574, 7.144, 17.45], [8.682, 9.636, 17.809], [2.259, 9.745, 17.709], [7.158, 5.577, 23.399], [8.91, 6.875, 23.021], [3.658, 2.767, 23.441], [3.662, 4.211, 21.916], [1.908, 0.372, 21.429], [3.829, 3.779, 16.023], [3.661, 5.577, 23.391], [0.792, 3.114, 15.642], [7.099, 4.066, 13.52], [0.235, 8.591, 17.624], [2.472, 5.413, 15.536], [4.432, 1.33, 17.14], [5.42, 4.128, 18.107], [1.711, 2.074, 18.242], [6.846, 3.252, 16.125], [4.278, 10.39, 15.954], [-0.068, 7.942, 15.6], [1.267, 9.169, 14.239], [5.627, 10.253, 14.875], [2.724, 2.938, 12.222], [8.342, 8.81, 12.125], [3.711, 9.613, 19.774], [1.281, 1.682, 13.344], [2.92, 10.651, 14.86], [5.539, 7.713, 14.595], [0.691, 6.12, 11.851], [0.178, 10.134, 19.601], [0.174, 3.431, 17.748], [0.465, 0.378, 15.929], [0.2, 1.672, 14.755], [5.427, 9.626, 17.733]]}, "run_times": ["melt and quench of 2 cells with the learned potential PET-MAD, 64 runs (167 atoms): 3,317 to 6,830 s each on 4 vCPUs (AMD EPYC).", "r²SCAN relaxation, 128 runs (167 atoms): 148 to 882 s each on 16 vCPUs (AMD EPYC, Intel Xeon).", "HSE06 single point, 4 runs (167 atoms): 535 to 853 s each on 16 vCPUs (AMD EPYC, Intel Xeon)."]}